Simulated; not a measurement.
{"property": "binding energies and charge levels of a defect pair", "host": "monoclinic HfO₂", "formula": "HfO2", "space_group": "P2_1/c", "defect": "Al on a site of Hf next to Lu on a site of Hf", "symbol": "Al_Hf–Lu_Hf", "method": "The defects' values and the gaps are calculated by DFT, and not measured. The main ones are the hybrid HSE06's, with PBE0's and r²SCAN's beside them where those were obtained. The program is the DFT code, a plane-wave PAW code, at 420 eV, with one mean-value k-point in each supercell. In every functional the cell is held at r²SCAN's lattice, and the host's sites and the distances between them are r²SCAN's. At each charge r²SCAN relaxed many starts in the small cell (sites, bonds made or broken, spins and random moves), and the best of those in the main cell. HSE06 then relaxed the best few at the charges that might be stable, with further starts where a carrier might settle on one atom. PBE0, whose gap is wider, relaxed HSE06's lowest states again. Charged cells have Kumagai and Oba's correction (Phys. Rev. B 89, 195205), by our own code, with the static permittivity. Band edges are the perfect crystal's in the same functional, a hybrid's from a coarse mesh plus r²SCAN's change to a fine one, and they aren't shifted to the measured gap. As a check of the size, r²SCAN's lowest structures were relaxed again in the large cell. There is no spin–orbit coupling, dispersion term or vibrational energy. Each run's spin is collinear and fixed. Open shells with no net spin were tried only on dangling bonds in a covalent crystal, or where some moments had turned over by themselves. Holes on separate anions were mostly tried only with parallel spins, so their net spin is undecided.", "known_error": "Against 60 measured levels of pairs, most of them in Si and none a deep one in an oxide, this method's HSE06 missed by 0.09 eV on average and by at most 0.42, so close levels or spins may be in the wrong order, and 14 of the 60 came out metastable or at or beyond a band's edge. Against 18 measured binding energies HSE06 missed by 0.21 eV on average and by at most 0.74, nearly always binding too strongly. Other functionals' values weren't checked against measurements. Levels in wide-gap oxides and nitrides are probably less sure, since they move with the share of exact exchange. The large cell moved about 95% of r²SCAN's levels and bindings by 0.09 eV or less, though it tends to move a layered host's further. Searching 61 defects again, with three times the random moves, found a lower state in HSE06 for 5 of them, by 0.2 to 0.5 eV, and at 7 of 183 stable charges.", "definitions": "The two parts are nearest neighbours of their kinds of site, and an interstitial lies beside its partner or on an atom beside it. A binding energy is the separate parts' energy less the pair's, so it's positive where they attract. At a fixed charge the parts share it in the cheapest way that their counted states allow, which may leave a hole (h⁺) or an electron (e⁻) to the crystal. At a given Fermi level each has its own stable charge, and electrons come and go at that level. A neutral defect is the lowest of its neutral state and its charged ones with their carriers given to the crystal, at the band's edge or self-trapped. Each charge has the lowest sites, shape and spin that were found for it, so a level may join states on unlike sites. Levels are thermodynamic. Stable charges, structures and unlabelled values are HSE06's. A level at or just beyond an edge is of a localised state, and may lie inside the real gap, above all where HSE06's is too narrow. Another functional's values are for the same charges, from its own valence band, and may lie outside its own gap. They're left out where no such state was obtained in it, or its lowest isn't counted. A state isn't counted if a carrier has over 30% of its weight spread on the far half of the atoms, so shallow, hydrogen-like levels are missing, and such a donor or acceptor shows as charged across the gap. Nor is one in which the host breaks down at an extreme charge, by joining its anions with more holes than the parts bring or by further atoms leaving their sites, though most that have a milder charge's shape do count, as do most pairs with v_O at +2. Such states weren't searched in full. A state's energy is its cell's less the perfect cell's, with its electrons exchanged at the valence band's top and no reservoir for its atoms. Its nearest atoms are in Å from its middle. An atom's moment is the spin in its share of the cell, which can be a neighbour's dangling bond's. A small v is a vacancy.", "notes_with_values_in_HSE06_unless_they_name_another_method": ["Some of these results are doubtful; see the notes after them."], "band_gap_eV": {"HSE06": 5.69, "PBE0": 6.45, "r2SCAN": 4.59}, "binding_energies": {"at_fixed_charge": [{"reaction": "Al_Hf(+1) + Lu_Hf(0) → Al_Hf–Lu_Hf(+1)", "doubt": "Undecided, since in HSE06 it would move by -1.0 eV with the rearranged states that aren't counted.", "binding_eV": {"HSE06": 1.71}}, {"reaction": "Al_Hf(0) + Lu_Hf(0) → Al_Hf–Lu_Hf(0)", "doubt": "Undecided, since in HSE06 it would move by -1.0 eV with the rearranged states that aren't counted.", "binding_eV": {"HSE06": 1.25, "PBE0": 1.24}}, {"reaction": "Al_Hf(-1) + Lu_Hf(-1) → Al_Hf–Lu_Hf(-2)", "binding_eV": {"HSE06": 0.01, "PBE0": 0.01, "r2SCAN": 0.0, "r2SCAN_in_the_large_cell": -0.03}}], "by_fermi_level_in_HSE06": [{"fermi_level": "the host's own trapped hole's", "reaction": "Al_Hf(+1) + Lu_Hf(+1) + e⁻ → Al_Hf–Lu_Hf(+1)", "doubt": "Undecided, since in HSE06 it would move by -1.9 eV with the rearranged states that aren't counted.", "binding_eV": {"HSE06": 1.58}}, {"fermi_level": "mid-gap", "reaction": "Al_Hf(-1) + Lu_Hf(-1) → Al_Hf–Lu_Hf(-2)", "binding_eV": {"HSE06": 0.01}}, {"fermi_level": "the conduction band's bottom", "reaction": "Al_Hf(-1) + Lu_Hf(-1) → Al_Hf–Lu_Hf(-2)", "binding_eV": {"HSE06": 0.01}}], "between_neutral_defects_in_HSE06": {"binding_eV": {"HSE06": 1.25}, "with_their_carriers_in_the_crystal": []}, "further_apart_in_r2SCAN": {"charge": -2, "about": "Some pairings beyond nearest neighbours, on the nearest pair's kinds of site, each relaxed once at its spin, with no search. A negative energy means that it's bound more strongly.", "pairings": [{"sites_apart_Å": 4.54, "energy_above_the_nearest_pair_eV": {"r2SCAN": 0.14}}]}}, "stable_charges_in_HSE06": [1, 0, -2], "charge_transition_levels": [{"transition": "(+1/0)", "above_valence_band_eV": {"HSE06": 0.94, "r2SCAN": 0.31}, "below_conduction_band_in_HSE06_eV": 4.75}, {"transition": "(0/-2)", "above_valence_band_eV": {"HSE06": 1.28, "PBE0": 1.66, "r2SCAN": 0.43, "r2SCAN_in_the_large_cell": 0.45}, "below_conduction_band_in_HSE06_eV": 4.4}], "levels_of_metastable_charges_between": [{"transition": "(0/-1)", "above_valence_band_eV": {"HSE06": 1.34, "r2SCAN": 0.28}, "below_conduction_band_in_HSE06_eV": 4.35}, {"transition": "(-1/-2)", "above_valence_band_eV": {"HSE06": 1.23, "r2SCAN": 0.58}, "below_conduction_band_in_HSE06_eV": 4.46}], "parts_alone": {"Al_Hf": {"stable_charges_in_HSE06": [1, 0, -1], "charge_transition_levels": [{"transition": "(+1/0)", "above_valence_band_eV": {"HSE06": 0.48, "PBE0": 0.86}, "below_conduction_band_in_HSE06_eV": 5.21}, {"transition": "(0/-1)", "above_valence_band_eV": {"HSE06": 0.84, "PBE0": 1.22, "r2SCAN": 0.19, "r2SCAN_in_the_large_cell": 0.19}, "below_conduction_band_in_HSE06_eV": 4.85}]}, "Lu_Hf": {"stable_charges_in_HSE06": [1, 0, -1], "charge_transition_levels": [{"transition": "(+1/0)", "above_valence_band_eV": {"HSE06": 0.24, "PBE0": 0.62}, "below_conduction_band_in_HSE06_eV": 5.45}, {"transition": "(0/-1)", "above_valence_band_eV": {"HSE06": 0.49, "PBE0": 0.87}, "below_conduction_band_in_HSE06_eV": 5.2}]}}, "states": [{"method": "HSE06", "charge": 1, "stable_for_fermi_levels_eV": [0.0, 0.94], "net_spin_μB": 1, "structure": "One O lies between the sites, with 1 O at 1.31 Å, 1 Al at 1.92 Å and 1 Hf at 2.29 Å. One Al lies 0.60 Å from a 7-fold site of Hf, with 5 O at 1.82 to 1.92 Å. One Lu lies on a 7-fold site of Hf, with 6 O at 2.12 to 2.26 Å. A 3-fold site of O is empty, 1.32 Å from the O, 2.56 Å from the Al and 2.22 Å from the Lu. Its largest moments, in μB, are 0.51 on O and 0.38 on O.", "energy_eV": {"HSE06": 16179.847}, "of_which_Kumagai_Oba_correction_eV": -0.136, "nearest_atoms": ["O -0.41 0.68 0.86", "Al -1.65 1.24 -0.48", "Lu 1.66 -1.79 -0.57", "O -0.45 1.49 1.89", "O -2.55 2.10 -1.81", "O -0.25 2.37 -0.82", "O -1.99 -0.32 -1.39", "O -2.71 2.04 0.80", "O -0.28 -2.63 -0.73", "O 2.72 -3.24 -1.75", "O 2.31 -3.21 0.96", "O 0.74 -0.85 -2.33", "O 3.21 -0.49 -1.56", "O 2.61 -0.61 1.11", "Hf 1.38 0.46 2.29", "O -2.51 -0.72 1.20", "O 0.03 -0.98 2.79", "O 2.15 2.01 0.91"], "next_state_found": {"method": "HSE06", "higher_by_eV": {"HSE06": 1.05}, "net_spin_μB": 1, "structure": "One Al lies 0.38 Å from a 7-fold site of Hf, with 6 O at 1.86 to 2.11 Å. One Lu lies on a 7-fold site of Hf, with 7 O at 2.12 to 2.36 Å. Those two atoms are 3.33 Å apart. Of the host's other atoms, these have drawn together: O–O from 2.79 to 1.45 Å. Of the host's other atoms, these have drawn apart: O–Hf from 2.14 to 2.99 Å. Its largest moments, in μB, are 0.87 on O."}}, {"method": "HSE06", "charge": 0, "stable_for_fermi_levels_eV": [0.94, 1.28], "net_spin_μB": 0, "structure": "One O lies between the sites, with 1 O at 1.45 Å, 1 Al at 1.84 Å and 1 Hf at 2.16 Å. One Al lies 0.49 Å from a 7-fold site of Hf, with 5 O at 1.84 to 1.88 Å. One Lu lies on a 7-fold site of Hf, with 6 O at 2.12 to 2.25 Å. A 3-fold site of O is empty, 1.21 Å from the O, 2.44 Å from the Al and 2.19 Å from the Lu.", "energy_eV": {"HSE06": 16180.788}, "of_which_Kumagai_Oba_correction_eV": 0, "nearest_atoms": ["O -0.39 0.60 0.82", "Al -1.58 1.24 -0.44", "Lu 1.61 -1.74 -0.56", "O -0.52 1.53 1.92", "O -0.27 2.47 -0.85", "O -2.02 -0.31 -1.39", "O -2.75 2.04 0.78", "O -2.55 2.10 -1.80", "O -0.31 -2.62 -0.74", "Hf 1.23 0.52 2.24", "O 2.68 -3.21 -1.74", "O 0.70 -0.82 -2.34", "O 2.26 -3.17 0.95", "O 2.56 -0.56 1.10", "O 3.18 -0.46 -1.56", "O -0.01 -1.01 2.82", "O -2.62 -0.74 1.22", "O 2.15 2.07 0.91"], "next_state_found": {"method": "HSE06", "higher_by_eV": {"HSE06": 0.04}, "net_spin_μB": 0, "structure": "One O lies between the sites, with 1 O at 1.44 Å and 3 Hf at 2.11 to 2.71 Å. One Lu lies on a 7-fold site of Hf, with 7 O at 2.11 to 2.41 Å. One Al lies on a 7-fold site of Hf, with 5 O at 1.82 to 2.08 Å. A 3-fold site of O is empty, 1.19 Å from the O, 4.40 Å from the Lu and 2.35 Å from the Al."}}, {"method": "HSE06", "charge": -1, "stable_for_fermi_levels_eV": null, "net_spin_μB": 1, "structure": "One Lu lies on a 7-fold site of Hf, with 7 O at 2.12 to 2.57 Å. One Al lies 0.34 Å from a 7-fold site of Hf, with 6 O at 1.85 to 2.16 Å. Those two atoms are 3.99 Å apart. Its largest moments, in μB, are 0.57 on O and 0.40 on O.", "energy_eV": {"HSE06": 16182.124}, "of_which_Kumagai_Oba_correction_eV": 0.319}, {"method": "HSE06", "charge": -2, "stable_for_fermi_levels_eV": [1.28, 5.69], "net_spin_μB": 0, "structure": "One Lu lies on a 7-fold site of Hf, with 7 O at 2.14 to 2.41 Å. One Al lies on a 7-fold site of Hf, with 6 O at 1.86 to 2.11 Å. Those two atoms are 3.75 Å apart.", "energy_eV": {"HSE06": 16183.353}, "of_which_Kumagai_Oba_correction_eV": 0.817, "nearest_atoms": ["Lu -1.32 1.29 0.30", "Al 1.32 -1.29 -0.30", "O -0.23 -2.30 -0.44", "O 0.53 0.12 0.62", "O 0.70 -0.57 -1.99", "O 2.10 -2.48 1.21", "O 2.48 -2.73 -1.32", "O 2.95 -0.16 -1.01", "O -0.22 2.97 -0.45", "O -0.62 2.05 2.24", "O -2.14 -0.15 -1.16", "O -2.58 -0.21 1.54", "O -3.03 2.53 1.33", "O -2.59 2.47 -1.37", "O 2.83 0.04 1.74"], "next_state_found": {"method": "HSE06", "higher_by_eV": {"HSE06": 0.06}, "net_spin_μB": 0, "structure": "One Lu lies on a 7-fold site of Hf, with 7 O at 2.13 to 2.46 Å. One Al lies on a 7-fold site of Hf, with 6 O at 1.86 to 2.15 Å. Those two atoms are 4.01 Å apart."}}], "search": {"charges_tried": [-4, -3, -2, -1, 0, 1, 2], "r2SCAN_relaxations_in_the_small_cell": 482, "r2SCAN_relaxations_in_the_main_cell": 45, "HSE06_relaxations": 41}, "host_crystal": {"lattice": "relaxed in r²SCAN", "primitive_cell_Å": ["5.1140 0.0000 -0.0063", "0.0000 5.1815 0.0000", "-0.8642 0.0000 5.2243"], "atoms_Å": ["Hf 0.8923 0.2168 1.5230", "Hf 3.3574 4.9648 3.6950", "Hf 3.7896 2.8075 1.0828", "Hf 0.4602 2.3740 4.1351", "O -0.1845 3.8465 2.7241", "O 4.4343 1.3350 2.4938", "O 4.0022 1.2557 5.1060", "O 0.2476 3.9258 0.1120", "O 1.6318 0.8613 3.4243", "O 2.6180 4.3202 1.7937", "O 2.1859 3.4521 4.4058", "O 2.0639 1.7294 0.8121"], "static_permittivity_in_r2SCAN_xx_yy_zz": [19.8, 18.3, 15.0], "supercells": {"small": {"atoms": 96, "nearest_image_Å": 10.6}, "main": {"atoms": 144, "nearest_image_Å": 12.4, "matrix": [[-1, 2, -1], [1, 2, 1], [2, -1, -1]], "k_point": [0.23, -0.23, -0.208]}, "large": {"atoms": 288, "nearest_image_Å": 15.9}}}, "notes_on_the_results": {"notes_with_values_in_HSE06_unless_they_name_another_method": ["Al_Hf–Lu_Hf(+1) has more of the host's atoms off their sites than at -2, so its further carriers may be held by the rearranged host as much as by the defect.", "Al_Hf–Lu_Hf(+1) wasn't searched in full, and its shape wasn't carried to further charges.", "Al_Hf–Lu_Hf(0) has more of the host's atoms off their sites than at -2, so its further carriers may be held by the rearranged host as much as by the defect.", "Al_Hf–Lu_Hf(+2) has a state in which atoms of the host have joined or left their sites to take the further holes, which isn't counted. It would lie under the less positive charges for a Fermi level below 0.40 eV.", "Al_Hf(+1) has a state in which atoms of the host have joined or left their sites to take the further holes, which isn't counted. It would lie under the less positive charges for a Fermi level below 1.15 eV. The state that is given lies 0.98 eV above it.", "Al_Hf(+2) has a state in which atoms of the host have joined or left their sites to take the further holes, which isn't counted. It would lie under the less positive charges for a Fermi level below 0.94 eV.", "Lu_Hf(+2) has a state in which atoms of the host have joined or left their sites to take the further holes, which isn't counted. It would lie under the less positive charges for a Fermi level below 0.54 eV.", "In HSE06 the host traps a hole by itself, 0.10 eV from the band's edge, so a further one that a defect holds no more than 0.05 eV deeper isn't counted."]}, "run_times": ["search of many r²SCAN relaxations, four at a time, in the small cell, 9 runs (96 atoms): 1,768 to 7,064 s each on 16 vCPUs (AMD EPYC).", "r²SCAN relaxation, in the main cell, 47 runs: 79 to 907 s each on 8 vCPUs (AMD EPYC, Intel Xeon).", "HSE06 band edges, in the primitive cell (12 atoms): 17 s on 32 vCPUs (AMD EPYC).", "r²SCAN band edges, in the primitive cell, 2 runs (12 atoms): 8 to 42 s each on 32 vCPUs (AMD EPYC).", "HSE06 relaxation, in the main cell, 42 runs: 7 to 49 s each on one H100.", "r²SCAN relaxation, in the large cell: 94 s on 32 vCPUs (AMD EPYC).", "r²SCAN relaxation, in the large cell, 3 runs: 7 to 20 s each on one H100.", "PBE0 relaxation, in the main cell, 4 runs: 7 to 12 s each on one H100.", "PBE0 band edges, in the primitive cell (12 atoms): 15 s on 32 vCPUs (AMD EPYC)."]}